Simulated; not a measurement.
{"formula": "Zn2P2S6", "space_group": "C2/m", "property": "Seebeck coefficient against doping and temperature", "of": {"carriers": "electrons"}, "method": {"name": "Boltzmann equation at a constant relaxation time, on r²SCAN's bands with spin–orbit coupling and without rVV10", "program": "The DFT code and BoltzTraP2 26.3.1"}, "notes": ["BoltzTraP2 interpolated the bands from 484 k-points that symmetry leaves distinct, and misses further points near the edges by about 1 meV.", "Each mass is that of one parabolic band with as many electrons and the same conductivity or Seebeck coefficient.", "The values without an axis are for grains of all orientations side by side. In so low a symmetry the axes are the conductivity's principal ones, which are found anew at each doping and temperature.", "While one sign of carrier conducts, the coefficient depends on how the relaxation time changes with energy, and not on its length. The second set of values has scattering in proportion to the density of states, which in doped crystals missed measurements by more, nearly always falling short, and sometimes had the wrong sign.", "Doping only moves the Fermi level in the static crystal's bands, which is crude at 10²¹ per cm³. Phonon drag and polarons are left out, and whether the crystal can be so doped or so heated isn't calculated.", "The remaining notes are on the crystal's structure and ground state.", "The gap in r²SCAN+rVV10 is typically 20 to 30% too narrow, by our tests."], "caution": "Some of these results are doubtful; see the notes after them.", "values": {"net_doping_per_cm3": [1e+18, 1e+19, 1e+20, 1e+21], "seebeck_coefficient_microvolt_per_K": {"300 K": [-369, -183, -67, -76], "600 K": [-497, -307, -176, -125], "900 K": [-632, -438, -272, -162]}, "seebeck_coefficient_with_scattering_by_density_of_states_microvolt_per_K": {"300 K": [-314, -135, -15, 18], "600 K": [-408, -216, -53, 38], "900 K": [-489, -293, -112, 13]}, "seebeck_coefficient_by_axis_microvolt_per_K": {"best conducting": {"300 K": [-370, -184, -68, -78], "600 K": [-498, -308, -176, -129], "900 K": [-635, -440, -275, -166]}, "second": {"300 K": [-370, -183, -69, -77], "600 K": [-500, -310, -180, -126], "900 K": [-636, -442, -276, -163]}, "third": {"300 K": [-366, -180, -61, -66], "600 K": [-485, -294, -158, -107], "900 K": [-606, -412, -245, -138]}}, "conductivity_over_relaxation_time_1e18_per_ohm_m_s": {"300 K": [0.08, 0.78, 6.5, 38], "600 K": [0.067, 0.66, 5.5, 34], "900 K": [0.048, 0.48, 4.3, 31]}, "conductivity_over_relaxation_time_by_axis_1e18_per_ohm_m_s": {"best conducting": {"300 K": [0.11, 1.0, 8.8, 51], "600 K": [0.091, 0.89, 7.4, 47], "900 K": [0.066, 0.65, 5.8, 42]}, "second": {"300 K": [0.1, 0.99, 8.2, 50], "600 K": [0.086, 0.84, 7.1, 46], "900 K": [0.063, 0.62, 5.6, 41]}, "third": {"300 K": [0.032, 0.31, 2.4, 12], "600 K": [0.026, 0.25, 1.9, 10], "900 K": [0.017, 0.16, 1.4, 8.8]}}, "fermi_level_above_the_conduction_band_bottom_eV": {"300 K": [-0.04, 0.03, 0.18, 0.34], "600 K": [-0.16, -0.03, 0.13, 0.32], "900 K": [-0.32, -0.14, 0.05, 0.28]}, "conductivity_mass_in_electron_masses": {"300 K": [0.35, 0.36, 0.44, 0.75], "600 K": [0.42, 0.43, 0.52, 0.82], "900 K": [0.58, 0.59, 0.66, 0.92]}, "seebeck_mass_in_electron_masses": {"300 K": [0.38, 0.38, 0.5, 2.6], "600 K": [0.52, 0.54, 0.83, 2.4], "900 K": [0.98, 1.0, 1.3, 2.3]}, "highest_power_factor_over_relaxation_time_1e10_W_per_m_K2_s": {"300 K": 22, "600 K": 54, "900 K": 80}, "doping_at_that_power_factor_per_cm3": {"300 K": 9e+20, "600 K": 1e+21, "900 K": 1e+21}, "seebeck_coefficient_at_that_power_factor_microvolt_per_K": {"300 K": -78, "600 K": -125, "900 K": -162}, "with_a_coefficient_of_at_least_100_microvolt_per_K": {"highest_power_factor_over_relaxation_time_1e10_W_per_m_K2_s": {"300 K": 2.8}, "doping_at_that_power_factor_per_cm3": {"300 K": 2e+19}, "seebeck_coefficient_at_that_power_factor_microvolt_per_K": {"300 K": -128}}, "gap_of_these_bands_eV": 2.53}, "structure": {"cell": {"a": 5.946, "b": 10.297, "c": 6.758, "beta": 106.93}, "sites": [["Zn", "4g", 0, 0.1674, 0], ["P", "4i", 0.4434, 0, 0.8303], ["S", "4i", 0.2505, 0, 0.2462], ["S", "8j", 0.2474, 0.3345, 0.2474]], "relaxed_in": "r²SCAN+rVV10", "starting_structure": "a calculated one from the Materials Project"}, "ground_state": {"method": "r²SCAN+rVV10", "program": "dft", "energy_above_hull_meV_per_atom": 0, "magnetic_order": "none"}, "notes_on_the_results": {"notes": ["The bands have a gap of 2.53 eV, against a gap of 2.53 eV without spin–orbit coupling.", "Within 0.3 eV of their bottom, the conduction bands have minima at Γ (one valley), at a point near k = (0.4, 0.79, −0.47) (4 valleys, 0.27 eV higher), at a point near k = (0.25, 1, −0.3) (2 valleys, 0.27 eV higher) and at the zone-boundary point k = (0, 1, 0) (one valley, 0.29 eV higher). Here k is in the reciprocal axes of the conventional cell. Valleys with a barrier of under 15 meV between them count as one.", "The highest power factor is sought among the dopings of 10¹⁷ to 10²¹ per cm³ that give the coefficient the carriers' own sign, and leave the Fermi level within 0.5 eV of the gap. At 600 and 900 K it is still rising at one of those limits. At 300 K its coefficient is under 100 μV/K in size, so the carriers' own conduction of heat would leave a poor thermoelectric."], "on_the_method": {"known_error": "In our only tests with gaps over 1 eV in r²SCAN, on three oxides and TiCoSb, whose gaps reach 2.2 eV, it fell short of all 14 measured coefficients, typically by a third."}}, "run_times": {"this_property": ["r²SCAN single point, 2 runs (10 atoms): 4 s (48 k-points) and 12 s (192 k-points) on 4 vCPUs.", "r²SCAN single point with band energies, 3 runs (10 atoms, 48 k-points): from 10 s (bands at 54 k-points) to 14 s (bands at 119 k-points) on 4 vCPUs, summing to 37 s.", "r²SCAN+SOC single point with band energies, 3 runs (10 atoms, 48 k-points): from 12 s (bands at 63 k-points) to 33 s (bands at 234 k-points) on 16 vCPUs (AMD EPYC), summing to 78 s.", "BoltzTraP2, band interpolation and Boltzmann transport (10 atoms, 9 bands, 484 irreducible k-points): 5 s on 4 vCPUs (AMD EPYC).", "BoltzTraP2, band interpolation and search for valleys (10 atoms, 9 bands, 484 irreducible k-points): 3 s on 4 vCPUs (AMD EPYC).", "Together these used 25 vCPU-minutes."]}}